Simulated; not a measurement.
{"formula": "CaAg2SnS4", "space_group": "I-42m", "property": "shifts of the vibrations at Γ with pressure", "method": {"name": "harmonic modes at Γ, from force constants by displacements in r²SCAN+rVV10, in cells with 2% less and more volume, with the shape and atoms relaxed", "program": "The DFT code, with our own scripts for the modes and their slopes", "known_error": "In our tests on 14 insulators without moments, half of 62 measured slopes, all under 10 cm⁻¹ per GPa, were met within 0.4, and nine in ten within 1.1."}, "notes": ["A Grüneisen parameter is −d ln ν/d ln V, and a slope is that times the frequency over the bulk modulus, both at zero pressure and 0 K.", "Under 50 cm⁻¹ neither a Grüneisen parameter nor a slope counts as a value, since a small error in the forces can change them much.", "In our tests, two codes' Grüneisen parameters differed by up to 0.15 for lines above 170 cm⁻¹, and mostly by up to 0.4 for those from 90 to 150, and none under 90 was compared. For a line near 90 cm⁻¹ that pressure softens fast, they were −5.9 and −4.4.", "Polar modes are taken at their transverse frequencies.", "Wavevectors q are in the reciprocal axes of the conventional cell.", "The values leave out spin–orbit coupling.", "The remaining notes are on the crystal's structure and ground state.", "r²SCAN+rVV10 puts Cu's and Ag's filled d levels too high, so such a compound's gap is typically 0.6 to 1.1 eV too narrow, and can close."], "caution": "Some of these results are doubtful; see the notes after them.", "values": {"highest_mode_slope_cm-1_per_GPa": 9.7, "highest_mode_gruneisen_parameter": 1.17, "least_gruneisen_parameter_of_modes_from_50_cm-1": -1.0, "modes": [{"frequency_cm-1": 31, "symmetry": "B1", "allowed_in": "Raman", "gruneisen_parameter": null, "slope_cm-1_per_GPa": null, "kinetic_energy_and_motion": "Ag 95%"}, {"frequency_cm-1": 33, "symmetry": "E", "allowed_in": "Raman and infrared", "gruneisen_parameter": null, "slope_cm-1_per_GPa": null, "kinetic_energy_and_motion": "Ag 42%, S 28%, Ca 20%"}, {"frequency_cm-1": 63, "symmetry": "E", "allowed_in": "Raman and infrared", "gruneisen_parameter": 0.4, "slope_cm-1_per_GPa": 0.6, "kinetic_energy_and_motion": "Ag 74%, Sn 16%"}, {"frequency_cm-1": 82, "symmetry": "B2", "allowed_in": "Raman and infrared", "gruneisen_parameter": -1.0, "slope_cm-1_per_GPa": -2.0, "kinetic_energy_and_motion": "Ca 62%, S 19%"}, {"frequency_cm-1": 100, "symmetry": "B2", "allowed_in": "Raman and infrared", "gruneisen_parameter": 0.5, "slope_cm-1_per_GPa": 1.3, "kinetic_energy_and_motion": "Ag 48%, Sn 37%"}, {"frequency_cm-1": 152, "symmetry": "E", "allowed_in": "Raman and infrared", "gruneisen_parameter": 0.9, "slope_cm-1_per_GPa": 3.3, "kinetic_energy_and_motion": "Sn 27%, Ag 25%, S 25%"}, {"frequency_cm-1": 220, "symmetry": "A1", "allowed_in": "Raman", "gruneisen_parameter": -0.2, "slope_cm-1_per_GPa": -1.0, "kinetic_energy_and_motion": "S 100%"}, {"frequency_cm-1": 223, "symmetry": "E", "allowed_in": "Raman and infrared", "gruneisen_parameter": 2.24, "slope_cm-1_per_GPa": 11.8, "kinetic_energy_and_motion": "S 81%; stretches Ag–S"}, {"frequency_cm-1": 236, "symmetry": "B2", "allowed_in": "Raman and infrared", "gruneisen_parameter": -0.58, "slope_cm-1_per_GPa": -3.2, "kinetic_energy_and_motion": "S 59%, Ca 28%"}, {"frequency_cm-1": 241, "symmetry": "A2", "allowed_in": "neither Raman nor infrared", "gruneisen_parameter": 1.93, "slope_cm-1_per_GPa": 11.0, "kinetic_energy_and_motion": "S 100%; stretches Ag–S"}, {"frequency_cm-1": 243, "symmetry": "E", "allowed_in": "Raman and infrared", "gruneisen_parameter": 0.6, "slope_cm-1_per_GPa": 3.5, "kinetic_energy_and_motion": "S 51%, Ca 45%"}, {"frequency_cm-1": 254, "symmetry": "B1", "allowed_in": "Raman", "gruneisen_parameter": 1.3, "slope_cm-1_per_GPa": 7.8, "kinetic_energy_and_motion": "S 95%; stretches Ag–S"}, {"frequency_cm-1": 340, "symmetry": "A1", "allowed_in": "Raman", "gruneisen_parameter": 0.87, "slope_cm-1_per_GPa": 7.0, "kinetic_energy_and_motion": "S 100%; stretches Sn–S"}, {"frequency_cm-1": 341, "symmetry": "B2", "allowed_in": "Raman and infrared", "gruneisen_parameter": 0.84, "slope_cm-1_per_GPa": 6.7, "kinetic_energy_and_motion": "S 82%, Sn 16%; stretches Sn–S"}, {"frequency_cm-1": 352, "symmetry": "E", "allowed_in": "Raman and infrared", "gruneisen_parameter": 1.17, "slope_cm-1_per_GPa": 9.7, "kinetic_energy_and_motion": "S 81%, Sn 18%; stretches Sn–S"}], "bulk_modulus_GPa": 42, "percent_change_of_axes_for_1_percent_of_volume": {"a": -0.16, "c": 1.32}}, "structure": {"cell": {"a": 6.18, "c": 10.523}, "sites": [["Ag", "4d", 0, 0.5, 0.25], ["Ca", "2a", 0, 0, 0], ["Sn", "2b", 0, 0, 0.5], ["S", "8i", 0.2267, 0.2267, 0.3711]], "relaxed_in": "r²SCAN+rVV10", "starting_structure": "a calculated one, made by putting other elements into a structure from the Materials Project or the Crystallography Open Database and relaxing it with the learned potential PET-OMat"}, "ground_state": {"method": "r²SCAN+rVV10", "program": "dft", "energy_above_hull_meV_per_atom": 80, "magnetic_order": "none"}, "notes_on_the_results": {"notes": ["Its harmonic spectrum, by frozen waves, has a mode of 27i cm⁻¹ at q = (1/2, 0, 1/2), so the crystal may distort at 0 K, and all of this is for the undistorted structure."]}, "run_times": {"this_property": ["r²SCAN+rVV10 relaxation in a fixed cell, 7 runs (8 atoms, 200 k-points): from 7 s (1 step) to 11 s (3 steps) on 16 vCPUs (AMD EPYC), summing to 59 s.", "r²SCAN+rVV10 finite-difference Γ-point phonons with their ground state, 4 runs (8 atoms): from 64 s (432 k-points) to 81 s (5×5×5 k-mesh) on 16 vCPUs, summing to 4.8 min.", "Together these used 93 vCPU-minutes."]}}